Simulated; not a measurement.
{"formula": "CoSi", "space_group": "Pm-3m", "property": "plasma frequency and Fermi velocity", "method": {"name": "r²SCAN", "program": "The DFT code and BoltzTraP2 26.3.1", "known_error": "In our tests on 28 metals, its plasma frequencies missed the measured ones by 13% in the median and were mostly too high, most of all in the magnets Fe and FeSn, at 1.7 and 2.6 times the measured."}, "notes": ["BoltzTraP2 interpolated the bands from 1938 irreducible k-points. The sums over the Fermi surface are at 300 K, without spin–orbit coupling. The plasma frequency is Drude's, unscreened. All electrons are taken to have one mean free path λ, which isn't calculated. Correlations that make electrons heavier are left out.", "These are the figures of the magnetic order that is given, and can change much with that order.", "The remaining notes are on the crystal's structure and ground state.", "A real form can lie above another if it is made at high pressure or temperature. DFT can also misrank two forms, as r²SCAN puts rutile above anatase, and hcp Co above bcc.", "r²SCAN puts the magnetic metals Cr, Fe and Co too low in energy beside many of their compounds, so one that has been made can seem unstable, most of all where that element is among its competing phases.", "r²SCAN can give a metal moments that are too large, or that the real one lacks, and can choose the wrong order."], "caution": "The crystal's structure or ground state is in some doubt; see the notes after the results.", "values": {"plasma_frequency_eV": 4.88, "rms_fermi_velocity_1e5_m_per_s": 5.55, "resistivity_times_mean_free_path_1e-16_ohm_m2": 17.8, "spin_polarisation_of_current_percent": 65}, "structure": {"cell": {"a": 2.763}, "sites": [["Co", "1a", 0, 0, 0], ["Si", "1b", 0.5, 0.5, 0.5]], "relaxed_in": "r²SCAN", "starting_structure": "a calculated one from the Materials Project"}, "ground_state": {"method": "r²SCAN", "program": "dft", "energy_above_hull_meV_per_atom": 154, "magnetic_order": "ferromagnetic"}, "notes_on_the_results": {"notes": ["The mean plasma frequency is 4.43 eV for the majority spin and 2.05 eV for the minority spin, which add in squares. In these sums the two spins have 0.09 and 0.22 states per eV and atom, with root-mean-square velocities of 9.53 and 2.75 × 10⁵ m/s. With one relaxation time, the current's spin polarisation is 65%, in favour of the majority spin.", "The remaining notes are on the crystal's structure and ground state.", "The crystal lies 154 meV per atom above another structure of this formula, a measured one (COD 1010036) in space group P2_13."]}, "run_times": {"this_property": ["r²SCAN single point with band energies, 7 runs (2 atoms, 9,826 k-points, spin-polarised): from 10 s (bands at 330 k-points) to 26 s (bands at 1,938 k-points) on 4 vCPUs, summing to 99 s.", "BoltzTraP2, band interpolation and Boltzmann transport, 4 runs (2 atoms, 6 bands): from 9 s (140 irreducible k-points) to 66 s (1,938 irreducible k-points) on 4 vCPUs (AMD EPYC), summing to 1.7 min.", "Together these used 14 vCPU-minutes."]}}